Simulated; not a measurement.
{"formula": "TiRhIrZn", "space_group": "F-43m", "property": "surface energy and work function", "of": {"face": "(1 1 0)", "termination": "TiRhIrZn, with TiRhIrZn at 2.14 Å beneath it as cut"}, "method": {"name": "r²SCAN on a slab", "program": "dft", "known_error": "In our r²SCAN tests, work functions were 0.2 eV too low on average and up to 0.7 (37 faces of 16 crystals), and five elements' mean surface energies within 21% of measurement; compounds' are untested."}, "notes": ["The surface stress is rough: in our test on one face of a metal, it went from 0.8 to 1.9 N/m with the mesh and the thickness.", "The cut breaks 15.4 Rh–Ir (3.03 Å), 15.4 Ti–Zn (3.03 Å), 7.7 Ir–Zn (2.63 Å), 7.7 Rh–Zn (2.63 Å), 7.7 Ti–Ir (2.63 Å) and 7.7 Ti–Rh (2.63 Å) bonds per nm², for the two new faces together.", "The slab is bare and stoichiometric. A learned potential (PET-OMat) chose its cut and starting positions, from which r²SCAN relaxed it. A reconstruction may have been missed, and no other thickness was tried.", "The values leave out spin–orbit coupling."], "structure": {"cell": {"a": 6.064}, "sites": [["Ti", "4a", 0, 0, 0], ["Rh", "4c", 0.25, 0.25, 0.25], ["Ir", "4d", 0.75, 0.75, 0.75], ["Zn", "4b", 0.5, 0.5, 0.5]], "relaxed_in": "r²SCAN", "starting_structure": "a calculated one from the Open Quantum Materials Database", "slab": {"atoms": 28, "thickness_A": 15.0, "surface_cell": {"a": 4.29, "b": 6.06, "gamma": 90.0}}}, "values": {"surface_energy_J_per_m2": 2.38, "work_function_eV": 4.66, "tensile_surface_stress_averaged_over_directions_N_per_m": 3.2, "outer_atoms_move_out_from_slab_middle_A": {"Ti": -0.07, "Rh": -0.1, "Ir": -0.11, "Zn": 0.3}}, "ground_state": {"method": "r²SCAN", "program": "dft", "energy_above_hull_meV_per_atom": 0, "magnetic_order": "none"}, "run_times": {"this_property": ["The learned potential PET-OMat, first guess at the structure, which DFT may not use (4 atoms): 9 s on 4 vCPUs (AMD EPYC).", "The learned potential PET-OMat, screening and relaxations of candidate slabs, 3 runs (at most 112 atoms): from 21 s (1 face) to 62 s (8 faces) on 16 vCPUs, summing to 1.9 min.", "r²SCAN relaxation in a fixed cell, 6 runs (cell with vacuum): from 25 s (16 atoms, 81 k-points, 5 steps) to 62 s (40 atoms, 36 k-points, 4 steps) on 16 vCPUs, summing to 4.8 min.", "r²SCAN single point, 6 runs: from 29 s (8 atoms, 1,976 k-points) to 75 s (32 atoms, 104 k-points, cell with vacuum) on 16 vCPUs, summing to 4.7 min.", "r²SCAN single point, 5 runs: from 53 s (16 atoms, 169 k-points, cell with vacuum) to 2.4 min (4 atoms, 3,627 k-points) on 4 vCPUs (Intel Xeon), summing to 7.8 min.", "Together these used 3.6 vCPU-hours.", "These runs were for 6 cuts of its faces together."]}}